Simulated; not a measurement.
{"formula": "Sr2AuZnSn2", "space_group": "P-6m2", "property": "orbital make-up of the electronic states", "method": {"name": "r²SCAN, with Löwdin's projections of the states", "program": "our DFT code", "known_error": "In our tests on 61 crystals, our DFT code and VASP agreed within 0.05 eV on a centre and 1 point on a share nine times in ten, but another choice of orbitals often changes a share by 10 to 60% of itself, and typically moves a centre by 0.1 eV, or by 0.3 for an early metal's d and 0.7 for a metal's p."}, "notes": ["Our DFT code projects the states on free atoms' orbitals, made orthogonal by Löwdin's method, and our own script averages over energy, so counts and shares are approximate.", "A shell's centre is the mean energy of the middle 80% of its filled states, over all its element's atoms, and its marks are the means around their 10% and 90% points. Its count includes its share of the bonds, so a formally empty shell has one too.", "In our tests against measurement (in arXiv:1505.05245 and arXiv:2007.11150), r²SCAN put the d states of Zn and Cd 1.6 to 3.2 eV too high.", "Energies are from the Fermi level, and states are counted down to −12 eV, or −17 for Zn 3d, Sn 5s and Sn 5p. A shell may have gaps between its marks, so its centre is a mean and needn't be a level. Weight in a distant band can pull a mark far out, and the centre too.", "Densities of states are of both spins, and are converged to about 5%, except beside narrow peaks and in dips. Those at the Fermi level are averaged over about 0.1 eV, so beside a steep edge they take in its tail.", "The rest of the states lies in shells that aren't named, such as most elements' outer s, or in no orbital, as between the atoms. Most metals' empty p shells aren't projected on, so their neighbours' counts and shares take in part of that weight.", "The empty d shell of Sr is projected on for the shares, and not for the counts.", "The d shell of Sr is wide enough to take in part of the neighbours' states, so its weight at the Fermi level can be too high.", "These states are calculated without spin–orbit coupling, which would split Au 5d and Sn 5p."], "values": {"filled_shells": {"Au 5d": {"electrons_per_atom": 9.7, "centre_eV": -4.5, "lower_mark_eV": -5.3, "upper_mark_eV": -3.6}, "Zn 3d": {"electrons_per_atom": 10.0, "centre_eV": -7.3, "lower_mark_eV": -7.6, "upper_mark_eV": -7.0}, "Sn 5s": {"electrons_per_atom": 1.7, "centre_eV": -7.09, "lower_mark_eV": -8.4, "upper_mark_eV": -2.8}, "Sn 5p": {"electrons_per_atom": 3.9, "centre_eV": -1.66, "lower_mark_eV": -4.8, "upper_mark_eV": -0.2}}, "states_at_the_fermi_level_per_eV_per_atom": 0.5, "mean_states_per_eV_per_atom_in_ranges_from_the_fermi_level": {"−1.5 to 0 eV": 0.65, "−0.3 to 0 eV": 0.93, "0 to 0.3 eV": 0.25, "0 to 1.5 eV": 0.3}, "shares_at_the_fermi_level_percent": {"Sn 5p": 60, "Sr 4d": 26, "Au 5d": 6, "Sn 5s": 1, "the rest": 6}, "states_at_the_fermi_level_per_eV_per_atom_of_its_element": {"Sr 4d": 0.4, "Au 5d": 0.19, "Zn 3d": 0.01, "Sn 5s": 0.013, "Sn 5p": 0.9}}, "structure": {"cell": {"a": 4.622, "c": 9.345}, "sites": [["Sr", "2g", 0, 0, 0.2456], ["Au", "1c", "1/3", "2/3", 0], ["Zn", "1f", "2/3", "1/3", 0.5], ["Sn", "1d", "1/3", "2/3", 0.5], ["Sn", "1e", "2/3", "1/3", 0]], "relaxed_in": "r²SCAN", "starting_structure": "a calculated one from the Open Quantum Materials Database"}, "ground_state": {"method": "r²SCAN", "program": "our DFT code", "energy_above_hull_meV_per_atom": 29, "magnetic_order": "none"}, "notes_on_the_results": {"notes": ["Within 1.5 eV of the Fermi level the density of states, per eV and atom and averaged over about 0.1 eV, is highest (1.03) at −0.15 eV. It stays above half of that from −1.43 to −0.03 eV. Within 1.5 eV of the Fermi level it is lowest (0.086) at +0.60 eV."]}, "run_times": {"this_property": ["Our DFT code, r²SCAN single point with density of states, 2 runs (6 atoms, 324 k-points, 1,792-point k-mesh for the density of states): 44 to 53 s each on 4 vCPUs (AMD EPYC).", "Of these, the runs added for the analysis of the shells (methods run: r²SCAN) used 3.5 vCPU-minutes.", "Of these, the runs added for the analysis of the Fermi level (methods run: r²SCAN) used 2.9 vCPU-minutes.", "A calculation may also rest on runs that weren't added for it."]}}